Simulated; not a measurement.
{"formula": "MgCuAl3", "space_group": "Pnma", "property": "electric field gradients and quadrupole couplings", "method": {"name": "r²SCAN", "program": "dft", "known_error": "In our tests on 74 crystals, 83 quadrupole couplings of various elements lay typically 10% from the measured ones, and within 25% four times in five, though small ones can be far off."}, "notes": ["The gradients are for atoms at rest. Vzz is the tensor's principal value of largest size. A coupling is the size of eQVzz/h, for the isotope's tabulated quadrupole moment Q (Stone, IAEA, INDC(NDS)-0833, 2021). A site's number counts its element's sites in the structure's order."], "caution": "Some of these results are doubtful; see the notes after them.", "values": {"sites": {"Mg": {"Vzz_1e21_V_per_m2": 0.79, "asymmetry": 0.43, "isotope": "25Mg", "quadrupole_coupling_size_MHz": 3.8, "highest_NQR_line_MHz": 1.1}, "Cu": {"Vzz_1e21_V_per_m2": 0.65, "asymmetry": 0.86, "Vzz_axis": "towards a neighbouring Al", "isotope": "63Cu", "quadrupole_coupling_size_MHz": 3.45, "highest_NQR_line_MHz": 1.93}, "Al1": {"Vzz_1e21_V_per_m2": -0.83, "asymmetry": 0.2, "isotope": "27Al", "quadrupole_coupling_size_MHz": 2.92, "highest_NQR_line_MHz": 0.871}, "Al2": {"Vzz_1e21_V_per_m2": 1.01, "asymmetry": 0.66, "isotope": "27Al", "quadrupole_coupling_size_MHz": 3.58, "highest_NQR_line_MHz": 1.0}, "Al3": {"Vzz_1e21_V_per_m2": -2.99, "asymmetry": 0.13, "isotope": "27Al", "quadrupole_coupling_size_MHz": 10.6, "highest_NQR_line_MHz": 3.17}}}, "structure": {"cell": {"a": 7.998, "b": 3.879, "c": 10.824}, "sites": [["Mg", "4c", 0.1648, 0.25, 0.0137], ["Cu", "4c", 0.1429, 0.25, 0.63], ["Al", "4c", 0.0483, 0.25, 0.4137], ["Al", "4c", 0.3317, 0.25, 0.2832], ["Al", "4c", 0.4219, 0.25, 0.7151]], "relaxed_in": "r²SCAN", "starting_structure": "a calculated one from the Alexandria database"}, "ground_state": {"method": "r²SCAN", "program": "dft", "energy_above_hull_meV_per_atom": 41, "magnetic_order": "none"}, "notes_on_the_results": {"notes": ["At Cu, a coarser mesh of k-points changes the gradient by 15%.", "By Löwdin's projections, Cu's d orbitals hold 9.71 electrons, and dxy + dx²−y² − (dxz + dyz)/2 − dz² is −0.02, with z along the axis of Vzz. These counts move charge from anions to cations, so they compare only between sites with like neighbours, and to about 0.03 electron. A positive imbalance makes Vzz more positive, but uneven p orbitals, which aren't counted, often outweigh it.", "At Mg, Al1, Al2 and Al3, a coarser mesh of k-points may change the gradient by up to a quarter, or by 0.04 × 10²¹ V/m² where it is small.", "Where the asymmetry is near 1, Vzz's sign and axis say little."]}, "run_times": {"this_property": ["r²SCAN single point with electric field gradients, 2 runs (20 atoms): 10 s (280 k-points) and 17 s (560 k-points) on 16 vCPUs (AMD EPYC).", "r²SCAN single point (20 atoms, 280 k-points): 15 s on 16 vCPUs (AMD EPYC).", "Together these used 11 vCPU-minutes."]}}